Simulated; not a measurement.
{"property": "core-level binding energies and their shifts (XPS)", "surface": "Ru(0001), with a quarter layer of O in hcp hollows (2×2)", "species": "SiH2(NMe2)2 (bis(dimethylamino)silane), after a reaction on the surface. It is split into C4H12N2Si (bonded to the surface's O and Ru) and 2 × H (bonded to the surface's Ru). Within the adsorbate 2 Si–H bonds opened. Within the slab 2 Ru–O bonds opened.", "structure_from": "r²SCAN+rVV10 in our DFT code relaxed it, after a search with a learned potential. That search was for the whole adsorbate and met this product on the way, so other products may lie lower, and the barrier to it wasn't calculated. In that functional it lies at -3.51 eV from the clean slab and the free adsorbate.", "series": ["Core levels of the products of the adsorption of the dimethylaminosilanes on Ru(0001), with a quarter layer of O in hcp hollows (2×2), changing the number of amino groups", "Core levels of the products of the adsorption of the disubstituted silanes, SiH2X2, on Ru(0001), with a quarter layer of O in hcp hollows (2×2), changing the group X", "Core levels of the products of the adsorption of SiH2(NMe2)2 on the metals, nitrides and oxides that meet in selective deposition, changing the surface", "Core levels of the products of the adsorption of SiH2(NMe2)2 on Ru(0001), changing how the surface is ended"], "slab": "The slab was cut from the bulk crystal, with 4 atomic layers. The lowest 2 are held at the bulk's places. Here its cell has 64 Ru, 4 O, Si, 14 H, 4 C and 2 N in all, on 1.01 nm², which makes 0.99 of the added species per nm².", "definition": "A binding energy is the energy that takes one electron out of that atom's core shell, with the other electrons relaxed and the nuclei held, as in the main line of an X-ray photoelectron spectrum (XPS). It counts from the Fermi level. For a shift from a gas, the clean face's work function is added. A shift is this line less the other, so that a positive one is a higher binding energy. Its initial-state part is the change in the depth of the shell's Kohn–Sham level without a hole, and its final-state part is the rest, which is negative where the hole is better screened. Satellites, multiplets and vibrations are left out.", "method": "Plane-wave PAW DFT in VASP 6.6.1, in r²SCAN, RPBE and PBEsol, all on that one structure, with a cutoff of 450 eV, real-space projectors, Gaussian smearing of 0.15 eV, a shifted 3×3 mesh, and the Coulomb kernel cut off across the vacuum. The PAW files are Ru, O, Si_GW, H, C and N_GW. Each energy is the difference of two self-consistent total energies, with and without the hole (ΔSCF). The hole is spherical and has no spin, and the rest of the core is frozen. The runs have no spin. The electron goes to the Fermi level. Our own classical correction, for a charge and its mirror image with the calculated dipole, takes out the repulsion of the hole's periodic images. Charges are Bader's, from critic2, and count the hole's own. They're only a rough guide to a shift, since a hole makes its atom's basin swell, and the border between two atoms of one element moves easily. So a species' gain of Bader electrons overstates what the hole draws from the slab, most of all where its atom is bonded to the surface. A bond here is a distance within about 0.4 Å of the sum of two covalent radii. For H that is 0.3 Å, so a line's fragment may be named without an H that bridges to the surface.", "scale": "The calculation gives only differences, so each functional is made to match one measured line of each element, which no shift depends on: Si 2p3/2 at 107.1 eV in SiH4 gas (our estimate from the 107.3 eV that Ozaki et al., 2016 give for Si 2p, which we take for the doublet's centre); N 1s at 405.52 eV in NH3 gas (as given by Jana and Herbert, 2023); C 1s at 290.84 eV in CH4 gas (as given by Wang and Chong, 2025); Ru 3d5/2 at 280 eV from the Fermi level in ruthenium (as given by the X-Ray Data Booklet); O 1s at 539.9 eV in H2O gas (as given by Ozaki et al., 2016).", "known_errors": "Our lab check was on faces of metals, clean and with atoms or small molecules. r²SCAN missed 19 measured shifts of the substrate's own top atoms by 0.07 eV on average, or 20% of their mean size (RPBE by 0.06 eV and PBEsol by 0.06 eV), and by 0.1 at most, and had the right sign in 15 of the 15 of 0.2 eV or more. It missed 34 binding energies by 0.20 eV on average, or 0.05% (RPBE by 0.26 eV and PBEsol by 0.27 eV), and by 0.7 at most. In a change of those from one species or surface to another it missed by 0.29 eV, or 23% of the changes' mean size. That met our own marks. It had no case like this one, with such a species on this sort of substrate, so these values' errors may be larger. On the molecules by which we chose the PAW files, r²SCAN's shifts differed on average from those of all-electron PySCF, whose whole core relaxes, by 0.18 eV for Si (7%; 6 molecules; 0.11 eV in the final-state part alone), 0.04 eV for N (1%; 8 molecules; 0.02 eV in the final-state part alone), 0.05 eV for C (1%; 10 molecules; 0.03 eV in the final-state part alone), 0.34 eV for Ru (5%; 3 molecules; 0.07 eV in the final-state part alone) and 0.03 eV for O (2%; 8 molecules; 0.05 eV in the final-state part alone). In tests on Al, Cu or Ru, a line moved by 0.02 eV on average and 0.07 at most with the holes twice as far apart, at the same coverage (6 holes, in PBEsol); by 0.01 eV on average and 0.02 at most with a finer k-mesh (6 holes, in PBEsol); by 0.04 eV on average and 0.14 at most with a cutoff of 600 eV and exact projectors (6 holes, in r²SCAN). At the top of a tall species the holes' distance moved one by 0.11 eV. No thicker slab of a metal was tested. No shift of a surface species from a free molecule was checked against measurements, and such a one also has the error of the face's vacuum level. The lines are for this coverage, and include the field of the species in the other cells. In three PBEsol tests outside metals, a quarter of the coverage moved a line by 0.14 to 0.37 eV, or 14 to 27% of the species' change to the vacuum level. A line also depends on its structure: bonds 0.02 Å shorter moved one molecule's Hf 4f by 0.22 eV.", "not_calculated": "The lines of 1 further sort of atom in or beside the species.", "substrate": {"about": "Its own lines are of a hole in a supercell of 96 atoms of the bulk crystal, at the slab's calculated lattice. The scales' crystals have lattices of their own, so even a pure metal's line can differ a little from the one that sets its scale.", "binding_energy_eV": {"Ru 3d5/2": {"r²SCAN": 279.99, "RPBE": 280.0, "PBEsol": 279.99}}, "clean_face's_work_function_eV": {"r²SCAN": 5.21, "RPBE": 5.02, "PBEsol": 5.3}, "work_function_with_the_species_in_r²SCAN_eV": 4.28}, "lines": [{"line": "Si 2p3/2", "atom": "Si1", "which_is": "Si in C4H12N2Si, bonded to 2 N, and to O and Ru of the surface", "atoms_like_it_with_itself": 1, "bond_lengths_ang": {"N": [1.71, 1.83], "surface O": [1.62], "surface Ru": [2.45]}, "height_over_the_clean_face's_outermost_heavy_atom_ang": 1.0, "binding_energy_eV": {"r²SCAN": 100.44, "RPBE": 100.45, "PBEsol": 100.42}, "shifts": [{"from": "free SiH2(NMe2)2's Si bonded to 2 H and 2 N", "eV": {"r²SCAN": -0.69, "RPBE": -0.79, "PBEsol": -0.56}, "initial-state_part_in_r²SCAN_eV": 1.86, "final-state_part_in_r²SCAN_eV": -2.55}], "in_r²SCAN": {"bader_charge_without_and_with_the_hole_e": [2.67, 2.25], "species'_gain_of_bader_electrons_with_the_hole": 1.15, "correction_for_the_hole's_images_already_included_eV": -0.02}}, {"line": "N 1s", "atom": "N2", "which_is": "N in C4H12N2Si, bonded to 2 C and Si, and to Ru of the surface", "atoms_like_it_with_itself": 1, "bond_lengths_ang": {"C": [1.47, 1.48], "Si": [1.83], "surface Ru": [2.24]}, "height_over_the_clean_face's_outermost_heavy_atom_ang": 1.1, "binding_energy_eV": {"r²SCAN": 398.65, "RPBE": 398.72, "PBEsol": 398.84}, "shifts": [{"from": "free SiH2(NMe2)2's N bonded to 2 C and Si", "eV": {"r²SCAN": -0.13, "RPBE": -0.2, "PBEsol": -0.01}, "initial-state_part_in_r²SCAN_eV": 2.57, "final-state_part_in_r²SCAN_eV": -2.7}], "in_r²SCAN": {"bader_charge_without_and_with_the_hole_e": [-1.41, -1.29], "species'_gain_of_bader_electrons_with_the_hole": 0.59, "correction_for_the_hole's_images_already_included_eV": -0.03}}, {"line": "C 1s", "atom": "C3", "which_is": "C in C4H12N2Si, bonded to 3 H and N", "atoms_like_it_with_itself": 2, "bond_lengths_ang": {"H": [1.09, 1.1, 1.1], "N": [1.46]}, "height_over_the_clean_face's_outermost_heavy_atom_ang": 3.1, "doubt": "With a hole in every cell the work function is under 2 eV, so the species probably draws too many electrons. In one such test, putting the holes twice as far apart cut those by 30%, and the line by 0.11 eV.", "binding_energy_eV": {"r²SCAN": 285.37, "RPBE": 285.47, "PBEsol": 285.37}, "shifts": [{"from": "free SiH2(NMe2)2's C bonded to 3 H and N", "eV": {"r²SCAN": -0.67, "RPBE": -0.69, "PBEsol": -0.57}, "initial-state_part_in_r²SCAN_eV": 0.78, "final-state_part_in_r²SCAN_eV": -1.45}], "in_r²SCAN": {"bader_charge_without_and_with_the_hole_e": [0.35, -0.77], "species'_gain_of_bader_electrons_with_the_hole": 0.4, "range_of_the_like_atoms'_initial-state_shifts_from_this_one_eV": [0.0, 0.18], "correction_for_the_hole's_images_already_included_eV": -0.29}}, {"line": "C 1s", "atom": "C4", "which_is": "C in C4H12N2Si, bonded to 3 H and N", "atoms_like_it_with_itself": 2, "bond_lengths_ang": {"H": [1.09, 1.1, 1.1], "N": [1.48]}, "height_over_the_clean_face's_outermost_heavy_atom_ang": 1.7, "binding_energy_eV": {"r²SCAN": 285.15, "RPBE": 285.15, "PBEsol": 285.07}, "shifts": [{"from": "free SiH2(NMe2)2's C bonded to 3 H and N", "eV": {"r²SCAN": -0.89, "RPBE": -1.01, "PBEsol": -0.86}, "initial-state_part_in_r²SCAN_eV": 1.41, "final-state_part_in_r²SCAN_eV": -2.3}], "in_r²SCAN": {"bader_charge_without_and_with_the_hole_e": [0.29, -0.79], "species'_gain_of_bader_electrons_with_the_hole": 0.46, "correction_for_the_hole's_images_already_included_eV": -0.05}}, {"line": "N 1s", "atom": "N5", "which_is": "N in C4H12N2Si, bonded to 2 C and Si", "atoms_like_it_with_itself": 1, "bond_lengths_ang": {"C": [1.45, 1.46], "Si": [1.71]}, "height_over_the_clean_face's_outermost_heavy_atom_ang": 2.4, "binding_energy_eV": {"r²SCAN": 398.02, "RPBE": 398.1, "PBEsol": 398.19}, "shifts": [{"from": "free SiH2(NMe2)2's N bonded to 2 C and Si", "eV": {"r²SCAN": -0.76, "RPBE": -0.82, "PBEsol": -0.66}, "initial-state_part_in_r²SCAN_eV": 1.14, "final-state_part_in_r²SCAN_eV": -1.9}], "in_r²SCAN": {"bader_charge_without_and_with_the_hole_e": [-1.56, -1.32], "species'_gain_of_bader_electrons_with_the_hole": 0.5, "correction_for_the_hole's_images_already_included_eV": -0.16}}, {"line": "Ru 3d5/2", "atom": "Ru6", "which_is": "surface Ru bonded to H and 9 Ru, and to Si of the species", "atoms_like_it_with_itself": 1, "bond_lengths_ang": {"H": [1.63], "Ru": "2.61 to 2.75", "species Si": [2.45]}, "height_over_the_clean_face's_outermost_heavy_atom_ang": -1.1, "binding_energy_eV": {"r²SCAN": 279.7, "RPBE": 279.72, "PBEsol": 279.69}, "shifts": [{"from": "the substrate's own line", "eV": {"r²SCAN": -0.29, "RPBE": -0.28, "PBEsol": -0.3}, "initial-state_part_in_r²SCAN_eV": -0.43, "final-state_part_in_r²SCAN_eV": 0.14}], "in_r²SCAN": {"bader_charge_without_and_with_the_hole_e": [-0.19, -0.47], "correction_for_the_hole's_images_already_included_eV": 0.0}}, {"line": "O 1s", "atom": "O7", "which_is": "surface O bonded to Ru, and to Si of the species", "atoms_like_it_with_itself": 1, "bond_lengths_ang": {"Ru": [2.02], "species Si": [1.62]}, "height_over_the_clean_face's_outermost_heavy_atom_ang": 0.8, "binding_energy_eV": {"r²SCAN": 529.28, "RPBE": 529.34, "PBEsol": 529.51}, "in_r²SCAN": {"bader_charge_without_and_with_the_hole_e": [-1.32, -0.85], "correction_for_the_hole's_images_already_included_eV": -0.01}}, {"line": "Ru 3d5/2", "atom": "Ru8", "which_is": "surface Ru bonded to H and 9 Ru", "atoms_like_it_with_itself": 1, "bond_lengths_ang": {"H": [1.87], "Ru": "2.56 to 2.72"}, "height_over_the_clean_face's_outermost_heavy_atom_ang": -1.2, "binding_energy_eV": {"r²SCAN": 279.46, "RPBE": 279.49, "PBEsol": 279.5}, "shifts": [{"from": "the substrate's own line", "eV": {"r²SCAN": -0.53, "RPBE": -0.5, "PBEsol": -0.49}, "initial-state_part_in_r²SCAN_eV": -0.46, "final-state_part_in_r²SCAN_eV": -0.07}], "in_r²SCAN": {"bader_charge_without_and_with_the_hole_e": [0.04, -0.26], "correction_for_the_hole's_images_already_included_eV": 0.0}}, {"line": "Ru 3d5/2", "atom": "Ru9", "which_is": "surface Ru bonded to 9 Ru, and to N of the species", "atoms_like_it_with_itself": 1, "bond_lengths_ang": {"Ru": "2.57 to 2.80", "species N": [2.24]}, "height_over_the_clean_face's_outermost_heavy_atom_ang": -1.1, "binding_energy_eV": {"r²SCAN": 279.94, "RPBE": 279.94, "PBEsol": 279.95}, "shifts": [{"from": "the substrate's own line", "eV": {"r²SCAN": -0.05, "RPBE": -0.06, "PBEsol": -0.04}, "initial-state_part_in_r²SCAN_eV": -0.05, "final-state_part_in_r²SCAN_eV": 0.0}], "in_r²SCAN": {"bader_charge_without_and_with_the_hole_e": [0.14, -0.16], "correction_for_the_hole's_images_already_included_eV": 0.0}}], "agreement_of_the_functionals": {"shifts_whose_sign_they_agree_on": 6, "shifts_whose_sign_they_disagree_on": 0, "other_shifts_within_0.1_eV_of_zero_in_one_or_more": 2, "their_mean_span": "0.11 eV, or 23% of the shifts' mean size"}, "clean_face's_top_atoms'_binding_energies_in_r²SCAN_eV": ["O bonded to 3 Ru, 0.0 Å deep: 530.12", "Ru bonded to O and 9 Ru, 1.1 Å deep: 280.10", "Ru bonded to 9 Ru, 1.2 Å deep: 279.49", "Ru bonded to 12 Ru, 3.2 Å deep: 280.20"], "structure": {"about": "In Å, with z along the outward normal. The atoms with lines are numbered, and the rest of the species and the slab's nearest atoms follow.", "cell_ang": [[10.788, 0.0, 0.0], [-5.394, 9.343, 0.0], [0.0, 0.0, 22.0]], "atoms": ["Si1 0.00 0.00 0.00", "N2 1.55 0.97 0.12", "C3 -1.60 -0.58 2.17", "C4 1.38 2.29 0.76", "N5 -0.37 -0.84 1.45", "Ru6 0.36 -1.18 -2.12", "O7 -1.13 1.15 -0.18", "Ru8 5.71 -1.22 -2.20", "Ru9 1.74 1.12 -2.10", "C 2.64 0.27 0.82", "H 2.78 -0.73 0.42", "H 3.58 0.82 0.69", "H 2.41 0.20 1.89", "H 0.54 2.83 0.31", "H 1.18 2.17 1.83", "H 2.30 2.87 0.64", "C 0.21 -2.13 1.80", "H -0.48 -2.95 1.57", "H 1.14 -2.32 1.27", "H 0.42 -2.16 2.88", "H -2.02 0.38 1.86", "H -1.41 -0.55 3.25", "H -2.34 -1.36 1.98", "H 0.79 -1.55 -0.58", "H 7.02 -0.49 -1.08", "Ru -1.06 1.15 -2.20", "O 3.06 -2.79 -0.98", "Ru 5.73 -2.79 -4.21", "Ru 4.35 -0.41 -4.22", "Ru 7.10 -0.42 -4.21", "Ru 4.31 1.08 -2.14", "Ru 1.70 -0.42 -4.23", "Ru 3.04 1.89 -4.23", "Ru 0.33 3.50 -2.20", "Ru 3.06 -1.15 -2.15", "Ru 0.33 -2.78 -4.22", "Ru 0.34 1.90 -4.23", "Ru 3.00 3.45 -2.21", "Ru -1.04 -0.42 -4.26", "Ru 4.47 -3.60 -2.13", "Ru 7.00 -3.59 -2.13", "Ru 8.42 -1.18 -2.10", "Ru 1.60 -3.59 -2.11", "Ru 7.12 1.11 -2.12", "Ru -0.94 -3.60 -2.11", "O 5.70 1.95 -0.98", "O -2.35 -2.84 -0.96"]}, "run_times": ["the ground state of a slab in VASP, in PBEsol and then RPBE and then r²SCAN (89 atoms): 1,747 s on 16 vCPUs (AMD EPYC).", "a core hole of a slab in VASP, in PBEsol and then RPBE and then r²SCAN, 9 runs (89 atoms): 1,598 to 3,279 s each on 16 vCPUs (AMD EPYC, Intel Xeon)."]}